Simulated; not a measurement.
{"formula": "CuCo5O8", "space_group": "R-3m", "property": "refractive index and optical absorption", "method": {"name": "r²SCAN+U by independent particles, moved to HSE06's gap, without excitons, local fields, phonons or spin–orbit coupling", "program": "dft", "known_error": "We have no test on magnets, and in our tests on 54 other crystals with direct gaps over 1.2 eV, it missed the refractive index measured below the gap by 3% on average."}, "notes": ["The onsets share the error of HSE06's gap. In our tests on 44 magnetic insulators of 3d metals, HSE06 missed the measured gap, mostly an edge of absorption, by 0.7 eV on average, and was usually too wide.", "The remaining notes are on the crystal's structure and ground state.", "r²SCAN binds monovalent Cu in oxides too weakly against divalent Cu and the metal, by about 0.1 eV for each Cu atom in our test against measurement. So it makes Cu₂O unstable against CuO and Cu, though the real one is stable.", "r²SCAN+U can choose the wrong magnetic order, or give one to a crystal that really has none."], "caution": "Some of these results are doubtful; see the notes after them.", "values": {"refractive_index_at_long_wavelengths": 2.55, "electronic_permittivity": 6.53, "refractive_index_at_589_nm": 3.02, "refractive_index_at_589_nm_by_polarisation": {"across c": 2.98, "along c": 3.1}, "birefringence_at_long_wavelengths": 0.035, "birefringence_at_589_nm": 0.118, "abbe_number": null, "onset_of_direct_absorption_at_1_per_μm_eV": 2.18, "onset_above_band_gap_eV": 0.25, "onset_of_direct_absorption_at_10_per_μm_eV": 2.41, "direct_absorption_at_589_nm_per_μm": 0, "efficiency_of_an_ideal_solar_cell_0.5_μm_thick_by_direct_absorption_percent": 16.5}, "structure": {"cell": {"a": 5.727, "c": 14.156}, "sites": [["Cu", "3a", 0, 0, 0], ["Co", "6c", 0, 0, 0.3753], ["Co", "9d", 0.5, 0, 0.5], ["O", "6c", 0, 0, 0.2364], ["O", "18h", 0.1509, 0.8491, 0.0909]], "relaxed_in": "r²SCAN+U (U = 2.3 eV on Co)", "starting_structure": "a calculated one from the Materials Project"}, "ground_state": {"method": "r²SCAN+U", "program": "dft", "energy_above_hull_meV_per_atom": 8, "magnetic_order": "antiferromagnetic"}, "notes_on_the_results": {"notes": ["Every transition is moved up by 1.10 eV, which makes the least direct gap 2.12 eV, as in HSE06. The band gap in HSE06 is 1.93 eV, and without phonons nothing is absorbed between the two.", "The transition across r²SCAN+U's least direct gap is weak: its Kane energy 2|p|²/m is 0.01 eV, as a mean over polarisations (0.02 across c and 0.00 along c). No transition at that point up to 3.0 eV higher has a mean Kane energy of 1 eV.", "Some polarisation reaches 1 per μm at 2.15 eV, and at 2.24 eV all of them do, a spread of 0.09 eV. By axis, it is first reached at 2.15 eV across c and 2.24 eV along c.", "Up to 9 eV, the mean ε₂, smoothed by 0.1 eV, has peaks of 5.9 at 2.6 eV, 6.8 at 4.4 eV and 5.7 at 6.5 eV.", "The mean index rises by 0.3620 from 656 to 486 nm, for an Abbe number of 5.6, which doesn't count, since the crystal absorbs at or near those wavelengths.", "Sunlight (AM1.5G) offers 16.3 mA/cm² above the band gap of 1.93 eV, of which a film 500 nm thick on a mirror, with no reflection at its front, absorbs 11.1 by direct transitions. With only the radiative loss of a perfect absorber with that gap, a film's efficiency would be 16.5%. That is as uncertain as the absorption near the edge.", "The shift exceeds the gap that it corrects, so the strength of the absorption near the edge is uncertain. Where that absorption is strong, the index is uncertain too, even at long wavelengths. In a magnet one shift for all transitions is crude, and those within an ion's own shell, which colour many such crystals, are missing.", "The remaining notes are on the crystal's structure and ground state.", "The crystal's relaxation began in space group C2/m with 28 atoms in the primitive cell, and ended within 0.03 Å of the higher symmetry of space group R-3m.", "One compound that might be among its lowest competing phases, Cu₅Co₁₉O₃₂ (structure by analogy, space group R3m, with 56 atoms in its primitive cell), went uncalculated, so the energy above the hull may be too low.", "The crystal has moments on Cu, which has no U, and in our tests on such compounds the gap in r²SCAN+U was typically a third of HSE06's."]}, "run_times": {"this_property": ["HSE06 single point (28 atoms, 32 k-points, spin-polarised): 68 s on 16 vCPUs (AMD EPYC).", "r²SCAN+U single point with independent-particle optics (28 atoms, 196 k-points, 269 bands, k·p interpolation between the k-points, spin-polarised): 2.5 min on 16 vCPUs (AMD EPYC).", "r²SCAN+U single point with independent-particle optics (28 atoms, 196 k-points, 1 k-point for the optics, 84 empty bands, spin-polarised): 84 s on 16 vCPUs (AMD EPYC).", "Together these used 81 vCPU-minutes."]}}